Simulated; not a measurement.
{"formula": "Cs3LaP2S8", "space_group": "P2_1", "property": "electric field gradients and quadrupole couplings", "method": {"name": "r²SCAN+rVV10", "program": "dft", "known_error": "In our tests on 74 crystals, 83 quadrupole couplings of various elements lay typically 10% from the measured ones, and within 25% four times in five, though small ones can be far off."}, "notes": ["The gradients are for atoms at rest. Vzz is the tensor's principal value of largest size. A coupling is the size of eQVzz/h, for the isotope's tabulated quadrupole moment Q (Stone, IAEA, INDC(NDS)-0833, 2021). A site's number counts its element's sites in the structure's order.", "The remaining notes are on the crystal's structure and ground state.", "The gap in r²SCAN+rVV10 is typically 20 to 30% too narrow, by our tests."], "structure": {"cell": {"a": 10.028, "b": 6.91, "c": 11.714, "beta": 90.01}, "sites": [["Cs", "2a", 0.0975, -0.0049, 0.3448], ["Cs", "2a", 0.1325, 0.5, 0.0811], ["Cs", "2a", 0.3439, 0.4944, 0.5584], ["La", "2a", 0.3941, 0.9797, 0.8503], ["P", "2a", 0.1348, -0.0025, 0.6903], ["P", "2a", 0.4049, 0.0154, 0.1615], ["S", "2a", 0.0441, 0.5, 0.3868], ["S", "2a", 0.1547, 0.755, 0.7921], ["S", "2a", 0.1625, 0.236, 0.7931], ["S", "2a", 0.2382, 0.0022, 0.0615], ["S", "2a", 0.301, 0.9927, 0.5882], ["S", "2a", 0.3965, 0.2504, 0.2672], ["S", "2a", 0.4197, 0.7682, 0.2558], ["S", "2a", 0.4344, 0.5576, 0.945]], "relaxed_in": "r²SCAN+rVV10", "starting_structure": "a guess, made by putting other elements into another crystal's structure, and relaxing or resizing it with learned potentials"}, "values": {"sites": {"Cs1": {"Vzz_1e21_V_per_m2": 2.37, "asymmetry": 0.5, "isotope": "133Cs", "quadrupole_coupling_size_MHz": 0.197, "highest_NQR_line_MHz": 0.041}, "Cs2": {"Vzz_1e21_V_per_m2": 4.15, "asymmetry": 0.34, "isotope": "133Cs", "quadrupole_coupling_size_MHz": 0.344, "highest_NQR_line_MHz": 0.073}, "Cs3": {"Vzz_1e21_V_per_m2": -7.9, "asymmetry": 0.51, "isotope": "133Cs", "quadrupole_coupling_size_MHz": 0.656, "highest_NQR_line_MHz": 0.137}, "La": {"Vzz_1e21_V_per_m2": -7.83, "asymmetry": 0.64, "Vzz_axis": "at 42° to its shortest bond (to S)", "isotope": "139La", "quadrupole_coupling_size_MHz": 39.0, "highest_NQR_line_MHz": 8.0}, "P1": {"Vzz_1e21_V_per_m2": -1.42, "asymmetry": 0.09}, "P2": {"Vzz_1e21_V_per_m2": 0.81, "asymmetry": 0.19}, "S1": {"Vzz_1e21_V_per_m2": 19.0, "asymmetry": 0.09, "isotope": "33S", "quadrupole_coupling_size_MHz": 31.9, "highest_NQR_line_MHz": 16.0}, "S2": {"Vzz_1e21_V_per_m2": 17.3, "asymmetry": 0.21, "isotope": "33S", "quadrupole_coupling_size_MHz": 29.1, "highest_NQR_line_MHz": 14.6}, "S3": {"Vzz_1e21_V_per_m2": 17.5, "asymmetry": 0.28, "isotope": "33S", "quadrupole_coupling_size_MHz": 29.3, "highest_NQR_line_MHz": 14.8}, "S4": {"Vzz_1e21_V_per_m2": 18.1, "asymmetry": 0.19, "isotope": "33S", "quadrupole_coupling_size_MHz": 30.4, "highest_NQR_line_MHz": 15.3}, "S5": {"Vzz_1e21_V_per_m2": 18.1, "asymmetry": 0.4, "isotope": "33S", "quadrupole_coupling_size_MHz": 30.3, "highest_NQR_line_MHz": 15.6}, "S6": {"Vzz_1e21_V_per_m2": 18.1, "asymmetry": 0.08, "isotope": "33S", "quadrupole_coupling_size_MHz": 30.3, "highest_NQR_line_MHz": 15.2}, "S7": {"Vzz_1e21_V_per_m2": 18.7, "asymmetry": 0.17, "isotope": "33S", "quadrupole_coupling_size_MHz": 31.3, "highest_NQR_line_MHz": 15.7}, "S8": {"Vzz_1e21_V_per_m2": 17.0, "asymmetry": 0.17, "isotope": "33S", "quadrupole_coupling_size_MHz": 28.5, "highest_NQR_line_MHz": 14.3}}}, "ground_state": {"method": "r²SCAN+rVV10", "program": "dft", "energy_above_hull_meV_per_atom": 0, "magnetic_order": "none"}, "run_times": {"this_property": ["r²SCAN+rVV10 single point with electric field gradients (28 atoms, 48 k-points): 42 s on 16 vCPUs (Intel Xeon)."]}}